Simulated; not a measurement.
{"formula": "CaO", "space_group": "Fm-3m", "property": "the elastic constants, and the bulk, shear and Young's moduli, in a hybrid", "method": {"name": "small strains in a hybrid, starting from the crystal as relaxed in HSEsol", "program": "dft", "run_in": "HSEsol", "as_run": ["The DFT code strained the relaxed crystal in HSEsol. Its stresses are corrected for a coarse k-mesh by runs of r²SCAN."], "in_general": "The crystal is strained slightly along each independent direction, in the hybrid that relaxed it and its own magnetic order. Each cell's atoms are relaxed on a coarse k-mesh, and r²SCAN's change of stress on a fine one corrects for that, except in a magnetic or correlated insulator, or where a strain nearly closes r²SCAN's gap. The moduli are Hill's means at 0 K. The DFT code relaxes the crystal and each strained cell's atoms, and gives the stresses. Our own scripts combine them and fit the constants."}, "notes": ["The DFT code strained the relaxed crystal in HSEsol. Its stresses are corrected for a coarse k-mesh by runs of r²SCAN."], "structure": {"cell": {"a": 4.753}, "sites": [["Ca", "4a", 0, 0, 0], ["O", "4b", 0.5, 0.5, 0.5]], "relaxed_in": "HSEsol", "starting_structure": "a measured one from the Crystallography Open Database"}, "values": {"bulk_modulus_in_GPa": 123, "shear_modulus_in_GPa": 85, "Young's_modulus_in_GPa": 207}, "notes_on_the_results": {"notes": ["Elastic constants in GPa (atoms relaxed under strains of about 1%): C₁₁ = 242, C₁₂ = 62.9, C₄₄ = 82.3.", "A polycrystal, by Hill's mean: bulk modulus 123 GPa, shear modulus 85.1 GPa, Young's modulus 207 GPa, Poisson's ratio 0.22.", "Held at the hybrid's lattice and not its own, and with its atoms relaxed, r²SCAN gives a bulk modulus of 131 GPa and a shear modulus of 87.0 GPa."]}, "run_times": {"this_calculation": ["r²SCAN relaxation in a fixed cell for the elastic constants, 3 runs (2 atoms, 9×9×9 k-mesh, 1 step): 2 to 4 s each on 4 vCPUs (AMD EPYC), summing to 10 s.", "HSEsol relaxation in a fixed cell for the elastic constants, 2 runs (2 atoms, 5×5×5 k-mesh, 1 step): 3 to 4 s each on 16 vCPUs (AMD EPYC).", "r²SCAN single point for the elastic constants, 4 runs (2 atoms): from 1 s (5×5×5 k-mesh) to 3 s (9×9×9 k-mesh) on 4 vCPUs (AMD EPYC), summing to 9 s.", "Together these used 3.1 vCPU-minutes."]}}